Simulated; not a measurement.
{"formula": "Bi2Po2Se", "space_group": "R-3m", "property": "Bader charges", "method": {"name": "r²SCAN+rVV10, with Bader's analysis of the density", "program": "our DFT code", "known_error": "In our tests on over 100 crystals, our DFT code's and VASP's mean charges of an element differed by 0.01 e in the median, and by about 0.3 e at most, in perchlorates, where our DFT code's match a calculation with all the electrons."}, "notes": ["A Bader charge is not an oxidation state: in a salt it's usually smaller, and in an alloy it also counts how the atoms share the space.", "Our own script averages the atoms' charges, and gives any maximum of the density on a bond between two like atoms of a non-metal or metalloid to those atoms.", "The values leave out spin–orbit coupling.", "The remaining notes are on the crystal's structure and ground state.", "Nearly all the compounds of Po from which the hull is built are copies of like elements' compounds, so a missing competing phase is likelier than usual.", "Without spin–orbit coupling, the gap in r²SCAN+rVV10 of a compound of Pb, Bi or Po can be far wider than the real one, as it is in PbTe and Bi₂Te₃.", "With spin–orbit coupling a gap in r²SCAN+rVV10 is usually too narrow, so it needn't be nearer the real one than the gap without."], "structure": {"cell": {"a": 4.368, "c": 31.003}, "sites": [["Bi", "6c", 0, 0, 0.3917], ["Po", "6c", 0, 0, 0.2156], ["Se", "3a", 0, 0, 0]], "relaxed_in": "r²SCAN+rVV10", "starting_structure": "a guess, made by putting other elements into another crystal's structure, with its cell estimated from like compounds, by learned potentials and a fit to DFT's volumes"}, "values": {"mean_charges_e": {"Bi": 0.75, "Po": -0.32, "Se": -0.86}, "mean_basin_volumes_Å3": {"Bi": 27.4, "Po": 42.6, "Se": 30.8}}, "ground_state": {"method": "r²SCAN+rVV10", "program": "our DFT code", "energy_above_hull_meV_per_atom": 0, "magnetic_order": "none"}, "notes_on_the_results": {"notes": ["The remaining notes are on the crystal's structure and ground state.", "Spin–orbit coupling takes the ground state's density of states at the Fermi level from 0.00 to 0.03 per eV per atom."]}, "run_times": {"this_property": ["Our DFT code, r²SCAN+rVV10 single point with Bader charges (5 atoms, 338 k-points): 24 s on 4 vCPUs (Intel Xeon)."]}}